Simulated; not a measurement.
{"series": "Capture at the levels of Ca_Hf–v_O in monoclinic HfO₂", "what_changes": "the charge", "about": "These values are gathered from the members' own records, and the series may have further members that aren't given here. A pair of members is compared in the methods that have both. The methods disagree on it if two put it in opposite orders, each by more than any stated margin, and it's otherwise too close to tell if one is within that margin. Signs are counted likewise. A percentage is null where the mean size is within the margin. Agreement between methods doesn't show that they're right.", "quantities": [{"quantity": "the level above the valence band, in eV", "methods_and_checks": ["DFT, in supercells of 120 to 224 sites, with the screened hybrid HSE06, r²SCAN with 1/ε∞ of exact exchange (DD-r²SCAN), the middle-range hybrid HISS and plain r²SCAN. Each has its own band edges and its own curves, along the line between the two charges' minima. A small v is a vacancy. HSE06's levels passed their lab check, missing 55 measured ones, mostly in Si, Ge and GaN, by 0.13 eV on average (10% of the gap), while HISS's and r²SCAN's failed it. HSE06's differences within a host missed by 0.14 eV, nearly their own mean size, its only three in oxides were about 0.4 eV too shallow, and no gate oxide or silicon nitride was checked."], "members": [{"member": "(+1/0)", "note": "It lies on site 2 of O's 2 kinds (3 Hf at a mean 2.08 Å in the crystal). +1 is never the stable charge. It's outside the gap in r²SCAN.", "HSE06": 0.57, "DD-r²SCAN": 1.06, "HISS": 1.11, "r²SCAN": -0.06}, {"member": "(0/-1)", "note": "It lies on site 2 of O's 2 kinds (3 Hf at a mean 2.08 Å in the crystal). Its own record has further notes.", "HSE06": 4.37, "DD-r²SCAN": 4.78, "HISS": 5.01, "r²SCAN": 3.54}, {"member": "(-1/-2)", "note": "It lies on site 2 of O's 2 kinds (3 Hf at a mean 2.08 Å in the crystal). Its own record has further notes.", "HSE06": 4.99, "DD-r²SCAN": 5.5, "HISS": 5.65, "r²SCAN": 4.22}], "agreement": {"margin": 0.03, "all methods": {"on_each_member's_sign": {"agree": 2}, "on_each_pair's_order": {"agree": 3, "disagree": 0}}, "DD-r²SCAN against HSE06": {"on_each_member's_sign": {"agree": 3, "disagree": 0}, "on_each_pair's_order": {"agree": 3, "disagree": 0}, "mean_difference": 0.47, "mean_absolute_difference_as_percent_of_the_mean_size": 14.2, "mean_absolute_difference_in_changes_between_members_as_percent_of_their_mean_size": 2.3}, "HISS against HSE06": {"on_each_member's_sign": {"agree": 3, "disagree": 0}, "on_each_pair's_order": {"agree": 3, "disagree": 0}, "mean_difference": 0.613, "mean_absolute_difference_as_percent_of_the_mean_size": 18.5, "mean_absolute_difference_in_changes_between_members_as_percent_of_their_mean_size": 2.7}, "r²SCAN against HSE06": {"on_each_member's_sign": {"agree": 2}, "on_each_pair's_order": {"agree": 3, "disagree": 0}, "mean_difference": -0.743, "mean_absolute_difference_as_percent_of_the_mean_size": 22.5, "mean_absolute_difference_in_changes_between_members_as_percent_of_their_mean_size": 4.5}}}, {"quantity": "the mean of the two charges' relaxation energies, in eV", "methods_and_checks": ["DFT, in supercells of 120 to 224 sites, with the screened hybrid HSE06, r²SCAN with 1/ε∞ of exact exchange (DD-r²SCAN), the middle-range hybrid HISS and plain r²SCAN. Each has its own band edges and its own curves, along the line between the two charges' minima. A small v is a vacancy. These missed their lab check: 20 in HSE06, mostly in GaN, were too large by 0.17 eV on average (53% of their mean), as an offset and not a factor, though changes within a host were good to 28%."], "members": [{"member": "(+1/0)", "note": "It lies on site 2 of O's 2 kinds (3 Hf at a mean 2.08 Å in the crystal). +1 is never the stable charge. HSE06's, DD-r²SCAN's, HISS's and r²SCAN's rest on an extended curve.", "HSE06": 1.21, "DD-r²SCAN": 1.36, "HISS": 1.49}, {"member": "(0/-1)", "note": "It lies on site 2 of O's 2 kinds (3 Hf at a mean 2.08 Å in the crystal). Its own record has further notes.", "HSE06": 1.34, "DD-r²SCAN": 1.39, "HISS": 1.44, "r²SCAN": 1.25}, {"member": "(-1/-2)", "note": "It lies on site 2 of O's 2 kinds (3 Hf at a mean 2.08 Å in the crystal). Its own record has further notes.", "HSE06": 0.91, "DD-r²SCAN": 0.93, "HISS": 0.98, "r²SCAN": 0.82}]}, {"quantity": "the classical barrier to capturing an electron, in eV, where the level is in the gap and the curves give one under 2.5", "methods_and_checks": ["DFT, in supercells of 120 to 224 sites, with the screened hybrid HSE06, r²SCAN with 1/ε∞ of exact exchange (DD-r²SCAN), the middle-range hybrid HISS and plain r²SCAN. Each has its own band edges and its own curves, along the line between the two charges' minima. A small v is a vacancy. These missed their lab check: half of 16 in HSE06 were 0.12 to 2.3 eV where the measured activation energy is under 0.09, so a high one doesn't show that the real capture is slow."], "members": [{"member": "(+1/0)", "note": "It lies on site 2 of O's 2 kinds (3 Hf at a mean 2.08 Å in the crystal). +1 is never the stable charge. HSE06's is over 2.5."}, {"member": "(0/-1)", "note": "It lies on site 2 of O's 2 kinds (3 Hf at a mean 2.08 Å in the crystal). Its own record has further notes. DD-r²SCAN's and HISS's rest on an extended curve.", "HSE06": 0.0, "DD-r²SCAN": 0.03, "HISS": 0.0, "r²SCAN": 0.01}, {"member": "(-1/-2)", "note": "It lies on site 2 of O's 2 kinds (3 Hf at a mean 2.08 Å in the crystal). Its own record has further notes.", "HSE06": 0.01, "DD-r²SCAN": 0.01, "HISS": 0.0, "r²SCAN": 0.06}], "agreement": {"margin": 0.03, "all methods": {"on_each_member's_sign": {"agree": 0, "disagree": 0, "too_close_to_tell": 2}, "on_each_pair's_order": {"agree": 0, "disagree": 0}}, "DD-r²SCAN against HSE06": {"on_each_member's_sign": {"agree": 0, "disagree": 0, "too_close_to_tell": 2}, "on_each_pair's_order": {"agree": 0, "disagree": 0}, "mean_difference": 0.015, "mean_absolute_difference_as_percent_of_the_mean_size": null, "mean_absolute_difference_in_changes_between_members_as_percent_of_their_mean_size": null}, "HISS against HSE06": {"on_each_member's_sign": {"agree": 0, "disagree": 0, "too_close_to_tell": 2}, "on_each_pair's_order": {"agree": 0, "disagree": 0}, "mean_difference": -0.005, "mean_absolute_difference_as_percent_of_the_mean_size": null, "mean_absolute_difference_in_changes_between_members_as_percent_of_their_mean_size": null}, "r²SCAN against HSE06": {"on_each_member's_sign": {"agree": 0, "disagree": 0, "too_close_to_tell": 2}, "on_each_pair's_order": {"agree": 0, "disagree": 0}, "mean_difference": 0.03, "mean_absolute_difference_as_percent_of_the_mean_size": null, "mean_absolute_difference_in_changes_between_members_as_percent_of_their_mean_size": null}}}, {"quantity": "the classical barrier to capturing a hole, in eV, where the level is in the gap and the curves give one under 2.5", "methods_and_checks": ["DFT, in supercells of 120 to 224 sites, with the screened hybrid HSE06, r²SCAN with 1/ε∞ of exact exchange (DD-r²SCAN), the middle-range hybrid HISS and plain r²SCAN. Each has its own band edges and its own curves, along the line between the two charges' minima. A small v is a vacancy. These missed their lab check: half of 16 in HSE06 were 0.12 to 2.3 eV where the measured activation energy is under 0.09, so a high one doesn't show that the real capture is slow."], "members": [{"member": "(+1/0)", "note": "It lies on site 2 of O's 2 kinds (3 Hf at a mean 2.08 Å in the crystal). +1 is never the stable charge. HSE06's, DD-r²SCAN's and HISS's rest on an extended curve.", "HSE06": 0.07, "DD-r²SCAN": 0.01, "HISS": 0.02}, {"member": "(0/-1)", "note": "It lies on site 2 of O's 2 kinds (3 Hf at a mean 2.08 Å in the crystal). Its own record has further notes."}, {"member": "(-1/-2)", "note": "It lies on site 2 of O's 2 kinds (3 Hf at a mean 2.08 Å in the crystal). Its own record has further notes. HSE06's is over 2.5."}]}]}